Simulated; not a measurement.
{"formula": "Rb2SrSnBr6", "space_group": "P2_1/c", "property": "Mössbauer parameters", "of": {"nucleus": "119Sn"}, "method": {"name": "r²SCAN+rVV10", "program": "dft", "known_error": "In our tests its isomer shifts missed 27 measured ones by 0.12 mm/s on average, and its splittings were typically a quarter off, and too large for tin(II)."}, "notes": ["The parameters are for atoms at rest. Velocities are for the γ ray of 23.87 keV. The splitting has the sign of eQVzz, for the excited level's tabulated quadrupole moment Q of −132 mb (Stone, IAEA, INDC(NDS)-0833, 2021).", "The isomer shift is against CaSnO₃ or SnO₂, from the density at the nucleus by a straight line that is fitted to the measured shifts of 27 sites. How well it ranks similar crystals hasn't been tested.", "Spin–orbit coupling is left out, which can move the gradients at and beside Sn. In our tests it moved some heavy elements' by next to nothing, and Bi's in Bi₂Se₃ by over half.", "The remaining notes are on the crystal's structure and ground state.", "The gap of a halide in r²SCAN+rVV10 is typically 25 to 35% too narrow, by our tests.", "With spin–orbit coupling a gap in r²SCAN+rVV10 is usually too narrow, so it needn't be nearer the real one than the gap without."], "structure": {"cell": {"a": 7.684, "b": 8.385, "c": 13.642, "beta": 123.67}, "sites": [["Rb", "4e", 0.2861, 0.0887, 0.7512], ["Sr", "2a", 0, 0, 0], ["Sn", "2d", 0.5, 0, 0.5], ["Br", "4e", 0.1411, 0.0282, 0.2533], ["Br", "4e", 0.2367, 0.6889, 0.0543], ["Br", "4e", 0.3766, 0.193, 0.0545]], "relaxed_in": "r²SCAN+rVV10", "starting_structure": "a calculated one from the Alexandria database"}, "values": {"sites": {"Sn": {"isomer_shift_mm_per_s": 4.26, "quadrupole_splitting_mm_per_s": -0.11, "Vzz_1e21_V_per_m2": 1.27, "asymmetry": 0.39, "Vzz_axis": "at 89° to its shortest bond (to Br)"}}}, "ground_state": {"method": "r²SCAN+rVV10", "program": "dft", "energy_above_hull_meV_per_atom": 39, "magnetic_order": "none"}, "notes_on_the_results": {"notes": ["By Löwdin's projections, Sn's valence shell holds 1.94 s and 1.43 p electrons, of which the p orbital along the axis of Vzz holds 0.47 electrons, and the two across it 0.48 each on average. These counts move charge from anions to cations, so they compare only between sites with like neighbours, and to about 0.03 electron. In our tests an imbalance of under 0.2 electron followed the gradient poorly. In a few test crystals an s electron was worth about +3.6 mm/s of shift, and a p electron −0.4."]}, "run_times": {"this_property": ["r²SCAN+rVV10 single point with electric field gradients (20 atoms, 60 k-points): 10 s on 16 vCPUs (AMD EPYC).", "r²SCAN+rVV10 single point (20 atoms, 60 k-points): 26 s on 16 vCPUs (Intel Xeon).", "Together these used 9.6 vCPU-minutes."]}}